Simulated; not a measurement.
{"formula": "TiSn7O16", "space_group": "Immm", "property": "point defect", "of": {"defect": "Al on Ti's site"}, "method": {"name": "r²SCAN supercell at one k-point, searched from several starting structures in PBEsol, relaxed in VASP, given its energies by single points in our DFT code, corrected for its size, and set against HSE06's band edges", "program": "VASP 6.6.1 for the supercells' structures, with our DFT code for their energies, our DFT code for the band edges and the permittivity, and pydefect 0.10.1 for the correction", "known_error": "Twenty-four acceptors' levels were 0.26 eV from measured ones on average, and mostly too deep, and localised holes were up to 0.8 eV too deep; formation energies were 0.5 eV off for Schottky and Frenkel pairs, nearly all in halides, and a like calculation of neutral oxygen vacancies was 0.8 eV off. All those tests but the oxygen vacancies' had VASP's energies for the supercells, and not our DFT code's. The cells weren't relaxed again in our DFT code, which would usually change the energies only slightly. A capture's relaxation and emission peak are more sensitive to that."}, "notes": ["Charges from +1 to −1 were calculated, in a supercell of 96 atoms whose images lie 9.5 Å apart. There, at one mean-value k-point, away from Γ, VASP relaxed six defect structures with PBEsol, and then, with r²SCAN, the best at each charge that the defect held. A relaxation stops, often at its first step in the second functional, once it is predicted to gain under 4 meV more in the first or 8 meV in the second, and that gain is counted. One that runs out of steps may have up to 50 meV left. The size correction (after Kumagai and Oba) uses a static permittivity of 13.3 to 18.1 by axis.", "Only the nearest neighbours are listed, so longer bonds may be left out. In such a compound of Ti, HSE06's gap may be too wide as well as too narrow, and the levels' depths err with it. The edges' error also passes into the formation energies of charged states, and of those with a shallow or localised carrier.", "The remaining notes are on the crystal's structure and ground state.", "The gap in r²SCAN is typically 20 to 30% too narrow, by our tests."], "caution": "Some of these results are doubtful; see the notes after them.", "values": {"host_band_gap_eV": 3.39, "stable_charges": [0, -1], "further_charges_may_be_stable": true, "transition_levels": [{"charges": "0/-1", "above_valence_band_eV": 0.92, "below_conduction_band_eV": 2.47, "kind": "hole localised at the defect"}], "formation_energy_with_fermi_level_at_valence_band_top_eV": {"0": 1.86, "-1": 2.78}, "formation_energy_with_fermi_level_in_mid_gap_eV": 1.09, "growth_for_these_energies": {"favours_the_defect": "most", "chemical_potentials_from_elements_at_0_K_eV": {"Al": -6.62, "Ti": -7.78}, "in_equilibrium_with": ["the phases into which the crystal would decompose, in its place", "O₂ gas at 1000 K and 1 bar", "solid SnO₂ from the Materials Project", "solid Al₂O₃ from the Materials Project"]}, "unpaired_electrons": {"0": 1, "-1": 0}, "capture_of_a_carrier": {"charge_before": 0, "captures": "electron", "zero_phonon_line_eV": 2.47, "relaxation_energy_eV": 1.05, "mean_phonon_energy_meV": 60, "huang_rhys_factor": 17.4, "classical_barrier_to_nonradiative_capture_eV": 0.48, "emission_peak_if_radiative_eV": 1.42, "emission_width_at_300_K_eV": 0.65}}, "structure": {"cell": {"a": 6.7, "b": 6.708, "c": 12.692}, "sites": [["Ti", "2a", 0, 0, 0], ["Sn", "2c", 0.5, 0.5, 0], ["Sn", "4i", 0, 0, 0.2474], ["Sn", "4j", 0.5, 0, 0.1236], ["Sn", "4j", 0.5, 0, 0.3757], ["O", "4e", 0.2988, 0, 0], ["O", "4f", 0.1955, 0.5, 0], ["O", "8l", 0, 0.1904, 0.1189], ["O", "8l", 0, 0.1944, 0.374], ["O", "8m", 0.3058, 0, 0.2499]], "relaxed_in": "r²SCAN", "starting_structure": "an ordered model of a disordered alloy, made by putting other elements into a structure from the Materials Project or the Crystallography Open Database and relaxing it with the learned potential PET-OMat"}, "ground_state": {"method": "r²SCAN", "program": "our DFT code", "energy_above_hull_meV_per_atom": 15, "magnetic_order": "none"}, "notes_on_the_results": {"notes": ["Aligned by the mean electrostatic potential, HSE06's valence-band top lies 0.86 eV below r²SCAN's, and its conduction-band bottom 0.18 eV above r²SCAN's, whose gap is 2.35 eV with the supercell's settings. These values leave out spin–orbit coupling, which hardly changes the ground state's gap. Unless it is said below, a deep level stays put while those edges move, so its depth changes by that edge's shift.", "The formation energies and levels are from single points in our DFT code with r²SCAN, at the same k-point, on the structures that VASP relaxed: the perfect cell's and the defect's at charges of +1, 0 and −1, and also as the trapped hole distorts it. The elements' energies are our DFT code's too, as the chemical potentials are. The structures, the spins, the orbitals that decide which states count and the relaxation that follows a capture are VASP's. So are r²SCAN's own gap and band edges above, and the energy by which the perfect crystal traps a carrier, which therefore compares only roughly with the energies here.", "At the level (0/−1) the hole is localised on a single O (one with 1 Al and 2 Sn neighbours). Its energy is taken from the orbital that it empties, in the distorted cell with that orbital filled, since r²SCAN would spread it out, and moves with the valence-band top from r²SCAN to HSE06. It isn't known whether the defect can turn positive, since no starting structure put a second hole into the first one's distortion.", "At a charge of −1, it has 6 O at 1.95 to 1.98 Å, where Ti had 6 O at 1.98 to 2.00 Å. At a charge of 0 the defect has the localised hole. 76% of its orbital is on one O. The O's bond to Al, of 1.97 Å, lengthens by 0.08 Å, and its 2 bonds to Sn, of 2.05 Å, lengthen by 0.14 Å.", "These energies put the crystal 15 meV per atom above its competing phases of other formulas, which is within the functional's error, so it is taken as level with them, which narrows the chemical potentials' range or fixes them.", "At a charge of 0 the defect can capture an electron from the conduction-band bottom, which frees 2.47 eV. The atoms then move, by 2.0 amu^½ Å in mass-weighted distance, and give 1.05 eV to phonons, so the emission peaks at 1.42 eV. Of that relaxation, 0.31 eV is the correction for the cell's size, mostly for the ions' polarisation beyond it. The motion and its forces are only those within the cell. By the forces that set off that motion, the phonons' mean energy is 60 meV, and so the Huang–Rhys factor is 17. That makes the band 0.59 eV wide at half its height in the cold, and 0.65 eV at 300 K. The two states' parabolas cross 0.48 eV up, which is the classical barrier to capture without light. Any error in HSE06's gap passes into these energies. Stiff modes rule the phonons' mean energy, so the Huang–Rhys factor is a lower bound. The electron is taken from its band's edge, though by this method it first traps itself in this crystal, by 0.21 eV, which would lower the zero-phonon line by as much. In our tests in GaN, this method's emission peaks were 0.15 to 0.9 eV too low.", "By this method a hole also traps itself in the perfect crystal, by 0.30 eV, so no more than the rest of its depth binds it to the defect.", "O₂ is taken as no richer than at 1000 K and 1 bar, and all else is at 0 K. With the Fermi level less than 0.61 eV below the conduction-band bottom its energy is below zero, so it would form until it had pushed the Fermi level back."]}, "run_times": {"this_property": ["Our DFT code, r²SCAN single point, 6 runs: from 19 s (24 atoms, 32 k-points) to 2.2 min (96 atoms, 1 k-point, spin-polarised) on 4 vCPUs (Intel Xeon), summing to 7.0 min.", "Our DFT code, HSE06 single point (24 atoms, 32 k-points): 62 s on 16 vCPUs (AMD EPYC).", "Our DFT code, r²SCAN single point with band energies, 2 runs (24 atoms, 75 k-points): 23 s (bands at 4 k-points) and 46 s (bands at 14 k-points) on 4 vCPUs (Intel Xeon).", "Our DFT code, r²SCAN DFPT Γ-point phonons, permittivity and Born charges with their ground state (24 atoms, 72 k-points, further k-points of its own for the field's response): 95 s on 16 vCPUs (AMD EPYC).", "pydefect, finite-size charge corrections, 15 runs: 2 to 5 s each on 4 vCPUs (AMD EPYC), summing to 48 s.", "Its runs, timed or not, include those on the perfect crystal, and any on an element, but not those behind its hull of competing phases."]}}